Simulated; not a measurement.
{"formula": "C10H7ClN4", "space_group": "P-1", "property": "refractive index and optical absorption", "method": {"name": "r²SCAN+rVV10 by independent particles, moved to HSE06's gap, without excitons, local fields, phonons or spin–orbit coupling", "program": "dft", "known_error": "In our tests on three crystals of molecules or rare-gas atoms the refractive index was 6 to 9% too high, partly because their relaxed cells are denser than the measured ones."}, "notes": ["Local fields, which are strong in a molecule or a molecular ion, would lower the index most along its bonds, and can halve the birefringence.", "The onsets rest on HSE06's gap, which is too narrow in such crystals, and leave out excitons, which lower a real edge and so take back much of that error, or reverse it. In our two tests, that gap lay 0.3 and 0.4 eV above the measured edge of absorption.", "Coordinates of k are in the reciprocal axes of the conventional cell.", "The remaining notes are on the crystal's structure and ground state.", "In a crystal of molecules, the gap in r²SCAN+rVV10 was typically 35 to 45% narrower than by G₀W₀ in our tests."], "structure": {"cell": {"a": 6.675, "b": 7.499, "c": 9.811, "alpha": 76.19, "beta": 82.38, "gamma": 77.09}, "sites": [["C", "2i", 0.1553, 0.2583, 0.1484], ["C", "2i", 0.1806, 0.21, 0.7946], ["C", "2i", 0.1861, 0.1763, 0.0301], ["C", "2i", 0.1912, 0.148, 0.2798], ["C", "2i", 0.247, 0.018, 0.7986], ["C", "2i", 0.2517, 0.9783, 0.0503], ["C", "2i", 0.2566, 0.9511, 0.3011], ["C", "2i", 0.2824, 0.9013, 0.9283], ["C", "2i", 0.2842, 0.8693, 0.1865], ["C", "2i", 0.2977, 0.8355, 0.4454], ["H", "2i", 0.1016, 0.409, 0.1323], ["H", "2i", 0.1692, 0.2133, 0.3698], ["H", "2i", 0.1629, 0.8585, 0.5205], ["H", "2i", 0.2667, 0.9658, 0.703], ["H", "2i", 0.3323, 0.7188, 0.2005], ["H", "2i", 0.3388, 0.6863, 0.4462], ["H", "2i", 0.4256, 0.8726, 0.4849], ["N", "2i", 0.1508, 0.2902, 0.901], ["N", "2i", 0.349, 0.7064, 0.9482], ["N", "2i", 0.3924, 0.6444, 0.84], ["N", "2i", 0.4393, 0.5737, 0.7481], ["Cl", "2i", 0.1308, 0.3564, 0.6295]], "relaxed_in": "r²SCAN+rVV10", "starting_structure": "a measured one from the Crystallography Open Database"}, "values": {"refractive_index_at_long_wavelengths": 1.92, "electronic_permittivity": 3.7, "refractive_index_at_589_nm": 2.02, "refractive_index_at_589_nm_by_polarisation": {"at 10° from a": 1.55, "at 36° from b": 2.07, "at 17° from c": 2.35}, "birefringence_at_long_wavelengths": 0.688, "birefringence_at_589_nm": 0.809, "abbe_number": 12, "onset_of_direct_absorption_at_1_per_μm_eV": 3.54, "onset_above_band_gap_eV": 0.01, "onset_of_direct_absorption_at_10_per_μm_eV": 3.58, "direct_absorption_at_589_nm_per_μm": 0, "efficiency_of_an_ideal_solar_cell_0.5_μm_thick_by_direct_absorption_percent": 1.1}, "ground_state": {"method": "r²SCAN+rVV10", "program": "dft", "energy_above_hull_meV_per_atom": 342, "magnetic_order": "none"}, "notes_on_the_results": {"notes": ["Every transition is moved up by 0.67 eV, which makes the least direct gap 3.54 eV, as in HSE06. That is also its band gap, to within 0.02 eV.", "The transition across r²SCAN+rVV10's least direct gap, at the zone-boundary point k = (0.5, 0.5, 0.5), is allowed: its Kane energy 2|p|²/m is 1.05 eV, as a mean over polarisations.", "Some polarisation reaches 1 per μm at 3.54 eV, and at 3.84 eV all of them do, a spread of 0.30 eV. The first polarisation lies at 19° from b and the last at 3° from a, 83° apart.", "Up to 11 eV, the mean ε₂, smoothed by 0.1 eV, has 5 peaks, of which the lowest in energy and the most prominent are 2.9 at 3.8 eV, 6.6 at 4.8 eV, 2.9 at 5.7 eV and 3.1 at 6.9 eV.", "The remaining notes are on the crystal's structure and ground state.", "Its volume ends 7% smaller than in the measured structure from which it began. The calculation leaves out thermal and zero-point expansion."]}, "run_times": {"this_property": ["HSE06 single point with band energies (44 atoms, 24 k-points, bands at 5 k-points): 22 s on 32 vCPUs (Intel Xeon).", "r²SCAN+rVV10 single point with independent-particle optics (44 atoms, 48 k-points, 184 bands, k·p interpolation between the k-points): 63 s on 16 vCPUs (Intel Xeon).", "r²SCAN+rVV10 single point with independent-particle optics (44 atoms, 48 k-points, 1 k-point for the optics, 63 empty bands): 29 s on 16 vCPUs (Intel Xeon).", "Together these used 36 vCPU-minutes."]}}